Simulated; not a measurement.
{"title": "H₂S(g) → SH* + H*, at the two atoms of one dimer (bare As and bare As) on GaAs(001)-β2(2×4)", "sort": "dissociative adsorption", "process": "epitaxy on GaAs from the vapour, or its doping, pretreatment or contamination", "equation": "H₂S(g) → SH* + H*", "surface": "GaAs(001)-β2(2×4): two As dimers on top and one in a trench. It is clean. The site is the two atoms of one dimer (As and As), which are bare. That dimer is a top one. In the equation, * marks a group on the surface.", "molecules": ["hydrogen sulfide"], "series": [{"series": "dissociative adsorption, as the reaction changes (crystal: GaAs; face: (001)-β2(2×4); cover of the other sites: none; at the two atoms of one dimer (bare As and bare As))", "what_changes": "the reaction", "here": "H₂S(g) → SH* + H*"}, {"series": "dissociative adsorption, as the face changes (reaction: H₂S(g) → SH* + H*; crystal: GaAs; cover of the other sites: none)", "what_changes": "the face", "here": "(001)-β2(2×4), at the two atoms of one dimer (bare As and bare As)"}, {"series": "dissociative adsorption, as the crystal changes (reaction: H₂S(g) → SH* + H*; face: (001)-β2(2×4); cover of the other sites: none; at the two atoms of one dimer (bare As and bare As))", "what_changes": "the crystal", "here": "GaAs"}, {"series": "dissociative adsorption, as the site changes (reaction: H₂S(g) → SH* + H*; crystal: GaAs; face: (001)-β2(2×4); cover of the other sites: none)", "what_changes": "the site", "here": "at the two atoms of one dimer (bare As and bare As)"}], "method": {"slab": "The slab has 7 atomic layers, and was built at the bulk's r²SCAN+rVV10 lattice constants. Its lowest two layers are held, as is the underside's ending of H on three dangling bonds in four. The top's reconstruction and cover were chosen, and weren't tested against others. For this record DFT relaxed all but the 56 held atoms of the slab's 124 (Ga₄₄As₅₆H₂₄), in a periodic cell of 15.97 by 15.97 Å at 90° (2.55 nm²) that is 22.5 Å high.", "dft": "Plane-wave PAW DFT in our DFT code, with a cutoff of 510 eV (around which the plane waves fade out), the single k-point (0.25, 0.25), Gaussian smearing of 0.02 eV and a dipole correction. Each gas is one molecule in a box, at the same cutoff. Structures were converged on r²SCAN+rVV10's own forces, to 0.03 eV/Å unless a doubt says otherwise, by our optimiser, in which a learned potential only chooses the next point. Each energy is then a single point with a search for lower electronic states, magnetic ones included. The values in HSE06-D3(BJ), rev-vdW-DF2 and RPBE are such single points on r²SCAN+rVV10's structures, and not those methods' own minima or saddles. RPBE has no dispersion term, so can put a state that dispersion binds, as it does a large adsorbed molecule, far too high.", "search": "Paths were searched with the potential PET-MAD (PET-MAD-S 1.6, learned from r²SCAN without spin), with D3(BJ) added. From 2 choices of reacting atoms it relaxed 121 poses with the bonds half made, tried to climb from 20 of them to saddles, and drove the bonds from 10 other starts, and found 22 paths, repeats included. 3 of the lowest paths were then tried in DFT. The record gives one that runs downhill from the gas if there is one, and otherwise the lowest, preferring those without side reactions. Each saddle has a negative curvature in DFT, and was followed down on both sides. A lower path, or another reaction altogether, may exist. Any barrier between the gas and the path's start wasn't searched for in DFT.", "zero_point_terms": "They are harmonic, from the vibrations of 9 atoms at and around the reacting bonds, with all the others held. Each is for r²SCAN+rVV10's own states, and needn't suit a method whose value is between others.", "warnings": "The optimiser's points go through the program's interface for dynamics, which can warn of a trajectory's energy whenever the search jumps to an unrelated structure. A real change of electronic state at a given structure shows against its single point, and is then listed as a doubt."}, "known_errors": ["This sort of step missed our check against measurements. Against 3 measured activation energies of hydrides' and HCl's sticking on Si(001) and Ge(001), with zero-point terms added and the lowest of our mechanisms for each, r²SCAN+rVV10 was off by 0.33 eV on average (98% of their mean size), and too low in each. On the same structures the error was 0.26 eV (77%) in HSE06-D3(BJ), 0.21 eV (62%) in rev-vdW-DF2, 0.19 eV (57%) in RPBE. An apparent activation energy of sticking is only a rough measure of the saddle's energy from the gas.", "In 94 random steps of this kind, a second search with two to four times the tries found a path more than 0.1 eV lower, or one with no barrier, in 6, where barriers averaged 1.0 eV. Six slower ones hadn't ended, and neither search can find a mechanism that wasn't among its routes.", "On our structures, mostly of non-metals, VASP's single points repeated 133 of r²SCAN+rVV10's barriers to 0.008 eV on average (1% of their mean size), and 159 reaction energies to 0.012 eV (1%). A finer k-mesh moved such values by under 0.01 eV on average (under 1%), and by 0.17 eV at most.", "Energies are electronic ones, extrapolated to no smearing, with no zero-point, thermal or entropy terms and no spin–orbit coupling. They hold for this slab and coverage, and the slab's size wasn't varied for this case."], "doubts": ["Some of these results are doubtful; see the notes after them."], "reacting_bonds": {"site_and_mechanism": "SH goes to a surface As atom and H to the other", "bonds_to_form": ["S125–As6", "H126–As4"], "bonds_to_break": ["S125–H126"], "bonds_free_to_break_or_stay": ["As4–As6"]}, "outcome": "Two saddles were found on the path.", "values": [{"quantity": "barrier"}, {"quantity": "saddle's energy from the gas", "definition": "The energy of saddle 2 less that of the reactants apart. It's negative where the saddle lies below the gas's level.", "eV": {"r²SCAN+rVV10": 0.54, "HSE06-D3(BJ)": 0.52, "rev-vdW-DF2": 0.53, "RPBE": 0.99}, "agreement": "The slab's 3 methods with dispersion agree on the sign, and span 0.02 eV, or 4% of r²SCAN+rVV10's value. RPBE, without dispersion, has the same sign as r²SCAN+rVV10.", "zero_point_term_to_add_eV": {"r²SCAN+rVV10": 0.04}}, {"quantity": "reverse barrier"}, {"quantity": "adsorption energy", "definition": "The energy of the adsorbed complex less that of the reactants apart. It's negative where the gas binds, before it reacts. Only places near the reacting sites were searched.", "eV": {"r²SCAN+rVV10": -0.78, "HSE06-D3(BJ)": -0.89, "rev-vdW-DF2": -0.66, "RPBE": -0.2}, "agreement": "The slab's 3 methods with dispersion agree on the sign, and span 0.23 eV, or 29% of r²SCAN+rVV10's value. RPBE, without dispersion, has the same sign as r²SCAN+rVV10.", "zero_point_term_to_add_eV": {"r²SCAN+rVV10": 0.06}}, {"quantity": "reaction energy", "definition": "The energy of the path's end less that of the reactants apart. It's negative where the step releases energy. The product is the minimum in which this path ends, and may not be the lowest.", "eV": {"r²SCAN+rVV10": 0.31, "HSE06-D3(BJ)": 0.23, "rev-vdW-DF2": 0.31, "RPBE": 0.78}, "agreement": "The slab's 3 methods with dispersion agree on the sign, and span 0.08 eV, or 26% of r²SCAN+rVV10's value. RPBE, without dispersion, has the same sign as r²SCAN+rVV10.", "zero_point_term_to_add_eV": {"r²SCAN+rVV10": 0.05}}, {"quantity": "reaction energy to the lowest product found", "definition": "The same equation's energy, to the lowest product of a separate search over sites and conformers, which a learned potential proposed and DFT relaxed. No path to that product was calculated. This case's series take this value. Its route or site, before it relaxed: SH goes to a surface As atom and H to the other. In it As4 is bonded to H126, Ga14 and Ga13; As6 is bonded to S125, Ga17 and Ga16; S125 is bonded to H127 and As6; H126 is bonded to As4.", "eV": {"r²SCAN+rVV10": -0.33, "HSE06-D3(BJ)": -0.43, "rev-vdW-DF2": -0.23, "RPBE": 0.32}, "agreement": "The slab's 3 methods with dispersion agree on the sign, and span 0.20 eV, or 61% of r²SCAN+rVV10's value. RPBE, without dispersion, has the opposite sign to r²SCAN+rVV10."}], "notes": ["Where two minima follow each other on the path, the saddle between them wasn't located. They can differ in conformation or in bonding."], "states": {"about": "All of these are r²SCAN+rVV10's, unless a key names another method. An atom's number is its place in the cell, and a bonded neighbour is any atom within about 1.3 times the sum of the covalent radii, which at a saddle can be a mere contact. Energies count from the surface before the step, with any arriving gas far away. An imaginary wavenumber is from DFT's curvature along a direction that the optimiser's model gave, so its size is a lower limit. Stiff vibrations are the harmonic ones above 1300 cm⁻¹, of the atoms around the reacting bonds alone. Bader's charges are left out where their basins were doubtful, and on a slab with covalent bonds between like atoms, where their signs can mislead. Löwdin's are on another scale, and are too positive by the electrons that their orbitals miss, as their mean shows. A slab's gap and edges are those of the whole thin slab at its k-points, surface states and underside included, so they aren't the material's own. Those points omit Γ, so they can overstate even the slab's gap, and serve only to compare states. Where a molecule has no bound empty level, its LUMO is a state of its box. The dipole is the whole cell's, and is positive where its positive end is on top.", "in_order": [{"state": "the surface before the step", "is": "a minimum", "lengths_Å": {"As4–As6": 2.51}, "bonded_neighbours_Å": {"As4": "Ga14 2.39, Ga13 2.52, As6 2.51", "As6": "Ga17 2.39, Ga16 2.52, As4 2.51"}, "loewdin_charges_e": {"As4": -0.03, "As6": -0.03, "mean of all atoms": 0.03}, "gap_eV": {"r²SCAN+rVV10": 1.57, "HSE06-D3(BJ)": 2.01}, "band_edges_from_the_vacuum_eV": {"r²SCAN+rVV10": {"highest_filled": -5.35, "lowest_empty": -3.77}, "HSE06-D3(BJ)": {"highest_filled": -5.56, "lowest_empty": -3.55}}, "dipole_e_Å": -0.84}, {"state": "the arriving gas", "is": "a molecule of H₂S", "lengths_Å": {"S125–H126": 1.34}, "stiff_vibrations_per_cm": [2704, 2718], "bonded_neighbours_Å": {"S125": "H126 1.34, H127 1.34", "H126": "S125 1.34"}, "loewdin_charges_e": {"S125": -0.18, "H126": 0.17, "mean of all atoms": 0.05}, "homo_lumo_gap_eV": {"r²SCAN+rVV10": 6.17, "HSE06-D3(BJ)": 6.45}}, {"state": "the adsorbed complex", "is": "a minimum off the path, the lowest that was found with the gas whole, which may lie at another site", "energy_eV": -0.78, "lengths_Å": {"S125–H126": 1.37, "S125–Ga14": 2.6, "H126–As32": 2.66}, "stiff_vibrations_per_cm": [2386, 2465], "bonded_neighbours_Å": {"Ga14": "As31 2.43, As4 2.43, As27 2.48, S125 2.60", "As32": "Ga48 2.45, Ga45 2.46, As36 2.54", "S125": "H127 1.36, H126 1.37, Ga14 2.60", "H126": "S125 1.37"}, "loewdin_charges_e": {"Ga14": 0.15, "As32": -0.13, "S125": 0.06, "H126": 0.16, "mean of all atoms": 0.03}, "gap_eV": {"r²SCAN+rVV10": 1.6, "HSE06-D3(BJ)": 2.04}, "dipole_e_Å": -0.8, "other_bonds_since_the_reactants": "Ga14–S125 formed"}, {"state": "the path's start", "is": "a minimum", "energy_eV": -0.63, "lengths_Å": {"S125–As6": 5.02, "H126–As4": 3.47, "S125–H126": 1.35, "As4–As6": 2.51}, "other_bonds_since_the_reactants": "Ga14–S125 formed"}, {"state": "saddle 1", "is": "a saddle", "energy_eV": -0.04, "lengths_Å": {"S125–As6": 4.44, "H126–As4": 1.76, "S125–H126": 1.78, "As4–As6": 2.49}, "angles_deg": {"H126–S125–As6": 40, "As4–As6–S125": 47, "S125–H126–As4": 136, "As6–As4–H126": 100}, "imaginary_wavenumber_per_cm": 822, "stiff_vibrations_per_cm": [2677], "bonded_neighbours_Å": {"As4": "H126 1.76, Ga14 2.46, Ga13 2.51, As6 2.49", "As6": "Ga17 2.39, Ga16 2.52, As4 2.49", "S125": "H127 1.34, Ga14 2.40", "H126": "As4 1.76"}, "loewdin_charges_e": {"As4": -0.03, "As6": -0.04, "S125": -0.14, "H126": 0.11, "mean of all atoms": 0.03}, "gap_eV": {"r²SCAN+rVV10": 1.58, "HSE06-D3(BJ)": 2.02}, "dipole_e_Å": -0.75, "other_bonds_since_the_reactants": "Ga14–S125 formed"}, {"state": "intermediate 1", "is": "a minimum", "energy_eV": -1.08, "lengths_Å": {"S125–As6": 5.03, "H126–As4": 1.51, "S125–H126": 4.23, "As4–As6": 2.49}, "stiff_vibrations_per_cm": [2193, 2670], "bonded_neighbours_Å": {"As4": "H126 1.51, As6 2.49, Ga13 2.50, Ga14 2.51", "As6": "Ga17 2.40, Ga16 2.54, As4 2.49", "S125": "H127 1.35, Ga14 2.24", "H126": "As4 1.51"}, "loewdin_charges_e": {"As4": 0.15, "As6": -0.04, "S125": -0.24, "H126": 0.05, "mean of all atoms": 0.03}, "gap_eV": {"r²SCAN+rVV10": 1.55, "HSE06-D3(BJ)": 1.99}, "dipole_e_Å": -0.71, "other_bonds_since_the_reactants": "Ga14–S125 formed"}, {"state": "intermediate 2", "is": "a minimum", "energy_eV": -1.07, "lengths_Å": {"S125–As6": 4.84, "H126–As4": 1.51, "S125–H126": 3.98, "As4–As6": 2.48}, "other_bonds_since_the_reactants": "Ga14–S125 formed"}, {"state": "saddle 2", "is": "a saddle", "energy_eV": 0.54, "lengths_Å": {"S125–As6": 2.85, "H126–As4": 1.51, "S125–H126": 3.42, "As4–As6": 2.45}, "angles_deg": {"H126–S125–As6": 57, "As4–As6–S125": 77, "S125–H126–As4": 73, "As6–As4–H126": 97}, "imaginary_wavenumber_per_cm": 131, "stiff_vibrations_per_cm": [2187, 2597], "bonded_neighbours_Å": {"As4": "H126 1.51, Ga14 2.42, Ga13 2.49, As6 2.45", "As6": "Ga17 2.40, As4 2.45", "S125": "H127 1.35, Ga14 2.37", "H126": "As4 1.51"}, "loewdin_charges_e": {"As4": 0.15, "As6": 0.12, "S125": -0.14, "H126": 0.05, "mean of all atoms": 0.03}, "gap_eV": {"r²SCAN+rVV10": 1.08, "HSE06-D3(BJ)": 1.51}, "dipole_e_Å": -0.66, "other_bonds_since_the_reactants": "Ga14–S125 and Ga16–Ga17 formed, and As6–Ga16 parted"}, {"state": "the path's end", "is": "a minimum", "energy_eV": 0.31, "lengths_Å": {"S125–As6": 2.37, "H126–As4": 1.51, "S125–H126": 3.56, "As4–As6": 2.48}, "stiff_vibrations_per_cm": [2180, 2497], "bonded_neighbours_Å": {"As4": "H126 1.51, Ga14 2.43, Ga13 2.56, As6 2.48", "As6": "S125 2.37, As4 2.48, Ga17 2.57", "S125": "H127 1.36, As6 2.37, Ga14 2.50", "H126": "As4 1.51"}, "loewdin_charges_e": {"As4": 0.12, "As6": 0.14, "S125": 0.0, "H126": 0.05, "mean of all atoms": 0.03}, "gap_eV": {"r²SCAN+rVV10": 1.41, "HSE06-D3(BJ)": 1.85}, "dipole_e_Å": -0.52, "other_bonds_since_the_reactants": "Ga14–S125 and Ga16–Ga17 formed, and As6–Ga16 parted"}]}, "structures": {"about": "Positions in Å of the reacting groups and the atoms that hold them, with the vacuum along +z. The slab is periodic in its plane, so two bonded atoms may be printed a cell apart. The minima and saddles are r²SCAN+rVV10's.", "the path's start": "As4 8.04 6.70 15.60; As6 8.04 9.21 15.62; Ga13 6.10 6.19 14.12; Ga14 9.68 6.13 13.91; Ga16 6.09 9.77 14.11; Ga17 9.46 9.83 13.81; S125 11.97 6.11 15.22; H126 11.39 6.35 16.42; H127 12.02 4.78 15.43", "saddle 1": "As4 7.95 6.79 15.40; As6 8.02 9.27 15.60; Ga13 5.90 6.15 14.10; Ga14 9.81 6.13 13.92; Ga16 6.05 9.78 14.11; Ga17 9.49 9.84 13.80; S125 11.12 6.12 15.93; H126 9.41 6.38 16.30; H127 10.95 4.79 16.10", "saddle 2": "As4 8.03 6.52 15.19; As6 9.01 8.61 16.01; Ga13 5.88 6.16 13.97; Ga14 10.04 6.10 13.91; Ga16 6.37 9.84 14.02; Ga17 9.10 9.74 13.89; S125 11.26 6.88 15.78; H126 8.11 5.75 16.49; H127 12.12 7.68 15.11", "the path's end": "As4 8.11 6.47 15.29; As6 9.48 8.34 16.15; Ga13 5.93 6.18 13.99; Ga14 9.95 6.06 13.77; Ga16 6.40 9.88 13.96; Ga17 8.96 9.70 14.03; S125 11.37 7.01 15.60; H126 8.25 5.50 16.44; H127 12.10 7.87 14.84"}, "notes_on_the_results": {"doubts": ["In the adsorbed complex the molecule is bonded to Ga14, outside the named site. So a value that counts from or to that complex isn't this site's own.", "The barrier counts from intermediate 1, in which a bond has already changed, and which lies 0.29 eV below the whole adsorbed gas."]}, "run_times": ["relaxations with the learned potential PET-MAD and D3(BJ) (124 atoms): 31 s on 8 vCPUs (AMD EPYC).", "search for the step's paths with the learned potential PET-MAD and D3(BJ) (127 atoms): 3,495 s on 16 vCPUs (AMD EPYC).", "r²SCAN+rVV10 relaxation in our DFT code, with the learned potential PET-MAD choosing the steps, 7 runs (124 to 127 atoms): 63 to 1,274 s each on 16 vCPUs (AMD EPYC, Intel Xeon).", "r²SCAN+rVV10 single point in our DFT code, with a search for lower electronic states, 13 runs (124 to 127 atoms): 169 to 460 s each on 16 vCPUs (AMD EPYC, AMD EPYC 9755, Intel Xeon, Intel Xeon 6975P-C).", "r²SCAN+rVV10 relaxation of a molecule in our DFT code, with the learned potential PET-MAD choosing the steps (3 atoms): 16 s on 8 vCPUs (AMD EPYC).", "r²SCAN+rVV10 single point of a molecule in our DFT code, with a search for lower electronic states (3 atoms): 17 s on 8 vCPUs (AMD EPYC).", "r²SCAN+rVV10 search for saddles and their ends in our DFT code, with the learned potential PET-MAD choosing the steps (127 atoms): 3,255 s on 16 vCPUs (Intel Xeon).", "search for the lowest product with the learned potential PET-MAD and D3(BJ) (127 atoms): 256 s on 16 vCPUs (Intel Xeon).", "rev-vdW-DF2 single point in our DFT code, with a search for lower electronic states, 2 runs (124 to 127 atoms): 110 to 637 s each on 16 vCPUs (AMD EPYC, Intel Xeon).", "RPBE single point in our DFT code, with a search for lower electronic states, 2 runs (124 to 127 atoms): 95 to 626 s each on 16 vCPUs (AMD EPYC, Intel Xeon).", "HSE06-D3(BJ) single point in our DFT code, with a search for lower electronic states, 2 runs (124 to 127 atoms): 34 to 39 s each on one H100.", "ωB97M-V single point in our DFT code, with a search for lower electronic states (127 atoms): 98 s on one H100.", "rev-vdW-DF2 single point of a molecule in our DFT code, with a search for lower electronic states (3 atoms): 11 s on 8 vCPUs (AMD EPYC).", "RPBE single point of a molecule in our DFT code, with a search for lower electronic states (3 atoms): 8 s on 8 vCPUs (AMD EPYC).", "HSE06-D3(BJ) single point of a molecule in our DFT code, with a search for lower electronic states (3 atoms): 14 s on 8 vCPUs (AMD EPYC).", "rev-vdW-DF2 single points on 5 structures in our DFT code, with a search for lower electronic states (127 atoms): 1,467 s on 16 vCPUs (AMD EPYC 9755).", "RPBE single points on 5 structures in our DFT code, with a search for lower electronic states (127 atoms): 932 s on 16 vCPUs (AMD EPYC).", "HSE06-D3(BJ) single points on 5 structures in our DFT code, with a search for lower electronic states (127 atoms): 6,511 s on 16 vCPUs (AMD EPYC).", "r²SCAN+rVV10 force constants by finite differences in our DFT code, 6 runs (124 to 127 atoms): 1,089 to 2,910 s each on 16 vCPUs (AMD EPYC, AMD EPYC 9755, Intel Xeon, Intel Xeon 6975P-C).", "r²SCAN+rVV10 force constants by finite differences in our DFT code (3 atoms): 31 s on 8 vCPUs (AMD EPYC)."]}